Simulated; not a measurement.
{"formula": "Sr3Cu3Zn8", "space_group": "Immm", "property": "optical response and colour of a metal", "method": {"name": "r²SCAN", "program": "dft", "known_error": "In our tests on 21 metals, its reflectance near 633 nm missed the measured one by 4 percentage points in the median, but by 19 to 28 in copper, TiN and AuAl₂, and in an earlier test by 38 in VN."}, "notes": ["The spectrum is that of independent particles, without local fields or spin–orbit coupling. The free electrons' damping isn't calculated, but taken as 0.1 eV. The transitions between bands are smeared by 0.1 eV, and their lifetimes, which would smooth peaks and dips, are left out.", "A reflectance is a flat surface's at normal incidence, and the colour is that of its mirror reflection in daylight. They and ε are means over polarisations. The film is free-standing and has that mean ε, and the sunlight is AM1.5G. The sphere is far smaller than the wavelength, and a value for a range is a mean over photon energy.", "r²SCAN puts the filled d bands of Cu too high, so any transitions from them begin too low, in a true metal by some tenths of an eV.", "The lowest plasmon is taken as the first energy at which ε₁ rises through zero with an ε₂ under 2, or under 5 if that zero is sharp. The strongest peak of energy loss can lie far higher. Over 8 eV ε₁ often grazes zero, so the plasmon can be many eV wide, and another zero could have counted. Its energy hasn't been tested against measurement."], "values": {"unscreened_plasma_energy_of_free_electrons_eV": 4.63, "least_unscreened_plasma_energy_over_polarisations_eV": 3.79, "polarisation_of_plasmon_and_onset": "along c", "lowest_plasmon_eV": 10.68, "interband_onset_eV": null, "reflectance_percent": {"450 nm": 56, "550 nm": 64, "633 nm": 65, "650 nm": 65}, "permittivity_at_633_nm": {"ε1": -9.5, "ε2": 17}, "interband_ε2": {"0.5 eV": 78, "0.75 eV": 33, "1 eV": 22, "1.25 eV": 22, "1.5 eV": 17, "2 eV": 16, "3 eV": 7.4, "5 eV": 3.9}, "plasmonic_quality_−ε1/ε2_at_633_nm": 0.57, "colour_CIELAB": {"L*": 84, "a*": -2, "b*": 6, "C*": 6}, "sunlight_absorbed_by_an_opaque_piece_percent": 32, "daylight_through_a_10_nm_film_percent": 30, "width_of_hyperbolic_range_eV": 0.0, "absorption_of_a_small_sphere_in_water_um2_per_um3": {"400 to 700 nm": 24, "700 to 1350 nm": 5.2}, "mean_interband_ε2_from_800_to_2500_nm": 29}, "structure": {"cell": {"a": 4.316, "b": 10.458, "c": 12.372}, "sites": [["Sr", "2a", 0, 0, 0], ["Sr", "4i", 0, 0, 0.3177], ["Cu", "2d", 0.5, 0, 0.5], ["Cu", "4h", 0, 0.2441, 0.5], ["Zn", "8l", 0, 0.2874, 0.1037], ["Zn", "8l", 0, 0.3127, 0.3101]], "relaxed_in": "r²SCAN", "starting_structure": "a calculated one from the Alexandria database"}, "ground_state": {"method": "r²SCAN", "program": "dft", "energy_above_hull_meV_per_atom": 51, "magnetic_order": "none"}, "notes_on_the_results": {"notes": ["The free electrons' plasma energy is 4.63 eV (4.7 along a, 3.8 along b and 5.3 along c). The plasmon is given for light polarised along c, where the crystal conducts best. With the transitions between bands, the lowest plasmon lies at 10.68 eV, where that polarisation's ε₁ rises through zero and ε₂, with the free electrons' part, is 0.71.", "For light polarised along c, the ε₂ of the transitions between bands is already over 1 at 0.3 eV, the lowest energy that is looked at, so no onset is given. A clear window, in which it stays under 1 just above the plasmon, is looked for only where the plasmon lies under 5 eV.", "At 633 nm, by axis, ε is −8.7 + 26i along a, −6.6 + 11i along b and −13 + 13i along c. Depending on the polarisation, it reflects 65% along a, 59% along b and 72% along c, a contrast of 12 points by the unrounded values.", "The absorption of a small sphere of it in water has no strong, clear peak between 0.5 and 5 eV, but rises to 124 μm² per μm³ by 5 eV. The sphere's plasmon needs ε₁ near −3.5 and a small ε₂.", "From 1.13 eV to 1.28 eV, ε₁ is negative for one polarisation and positive for another. But to count as hyperbolic it has to be larger in size than ε₂ in both, and no such range is 0.05 eV wide. Within that stretch it comes nearest at 1.20 eV, where ε is 1.9 + 26i along a, −15 + 24i along b and −39 + 20i along c."]}, "run_times": {"this_property": ["r²SCAN single point with independent-particle optics (14 atoms, 288 k-points, 144-point k-mesh for the optics, 189 bands, k·p interpolation between the k-points): 77 s on 16 vCPUs (Intel Xeon)."]}}